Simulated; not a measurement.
{"property": "hyperfine couplings of a paramagnetic defect, as ESR and ENDOR would see them", "host": "wurtzite AlN", "formula": "AlN", "defect": "Zn on a site of Al next to a vacancy of Al", "symbol": "Zn_Al–v_Al", "charge": 0, "spin_S": "1", "method": "Every coupling is calculated by DFT, and not measured, in the plane-wave PAW program VASP 6.6.1 (a patched build), with the tensors as in Szász, Hornos, Marsman and Gali (Phys. Rev. B 88, 075202). Each is under its method's name: the screened hybrid HSE06; DD-PBE0, an unscreened hybrid with a share of 1/ε∞ = 0.236 of exact exchange (with ε∞ from r²SCAN in our DFT code); the meta-GGA r²SCAN; or the GGA PBEsol. With less exact exchange a trapped carrier tends to spread further. The cell has 160 sites, on r²SCAN's lattice from our DFT code, with the Γ point alone, a cutoff of 400 eV and the PAW files Al_GW, N and Zn_GW. The starting structure and the spin came from an earlier search over sites, shapes and spins, in r²SCAN and HSE06 in our DFT code. HSE06 relaxed it at that spin, aiming at forces under 0.05 eV/Å. Each method was then made self-consistent at that one structure and spin, from HSE06's orbitals. To show the one k-point's error, which is probably smaller in the hybrids, PBEsol was also run on a 2×2×2 Monkhorst–Pack mesh. The contact term includes VASP's perturbative term for the core's polarisation at N, which VASP finds with a GGA's potential in every method. It leaves out the frozen core's polarisation at Al and Zn. No zero-field splitting is given, since this method can't give one for spins on heavier atoms or on separate anions. The calculation is scalar-relativistic, with no spin–orbit coupling, and so has no g shift and no orbital term. It has no vibrations either. Nuclear spins, moments and abundances are from EasySpin's table, after Stone (IAEA INDC(NDS)-0658 and 0650). For Zn the quadrupole moment is from Stone's later table (INDC(NDS)-0833).", "lab_check": "For nuclei other than transition-metal guests' own, the method passed its check against 73 measured couplings of 45 centres: HSE06's median error in a coupling's size was 7%, with 65 within 30%. DD-PBE0's was 7%, r²SCAN's 10% and PBEsol's 19%. HSE06's median error in 16 measured quadrupole couplings' sizes was 8%, and 58 of 71 centres had the point group of their source's model. Signs weren't checked, and many of the measured values were read from abstracts or from others' tables. Another 8 measured centres have no finished calculation.", "known_error": "In tests in HSE06 on a few centres, the largest coupling of the atom with the most spin changed by up to 7% in a cell twice as large (5 centres, in SiC, AlN, Si₃N₄ and HfO₂), by up to 3% with a higher cutoff and finer grids (9 centres), and by under 1% when relaxed further (10). In the first two of those tests, weaker couplings changed by up to 11% and 6%. All of those were at the Γ point. For five more centres in smaller cells of InGaZnO₄, In₂O₃ and ZnO, three of them at a mean-value point, the higher cutoff and finer grids changed none by over 4%. In narrower gaps the spin reaches further, and the errors are larger: for Se⁺ in Si, in PBEsol, 512 sites on a mesh changed the nearest Si's coupling by about 20%, and a weaker one by over a factor of two. Each PAW file was tested on a few small radicals or free ions, against all-electron X2C in PySCF in the same functional, with the coupling's operator by our own code. Each isotope below has VASP's error in a for the worst test with s-like spin, and for the worst with pure p or d spin, whose a comes from polarisation alone, where there was such a test. Those errors are percentages of the all-electron HSE06 value, and a positive one lies on the side away from zero. With p or d spin, much of r²SCAN's and PBEsol's difference from HSE06 in a is this error in the core's treatment, so b and the atoms' spins compare the functionals more fairly. The field gradients weren't tested in that way. Quadrupole couplings of B, Zn, Ga, Ge and In may be somewhat off. Searching 61 defects again, with three times the random moves, found a lower state at 7 of their 183 stable charges (4%).", "definitions": "Couplings are for H = S·A·I, with the state's whole spin S, and include the sign of the isotope's magnetic moment. The isotropic part a is the contact term. The axial part b is half of the dipolar principal value of largest size, so an axial tensor has a + 2b along its axis and a − b across it. At g = 2, 28.0 MHz splits a line by 1 mT. Vzz is the electric field gradient's principal value of largest size, and η is |Vxx − Vyy|/|Vzz|. In the methods other than HSE06, b and Vzz are from the principal values whose axes lie nearest to HSE06's. An atom's spin is the net spin, in electrons, of all the space that is nearer to it than to any other atom, so a vacancy's is shared among its neighbours. The parts by angular momentum are those within its PAW sphere, which misses much of a diffuse orbital and can take in some of a neighbour's. Places are in Å from the defect's middle. They and the axes are in the Cartesian frame of the primitive cell below. A small v is a vacancy.", "notes": ["Another state, with Sz = 0, was relaxed too, and in HSE06 lies 0.01 eV above this one, which is too close to tell which is the ground state. That one has opposed spins, and so is a mixture of spin states, whose own energies usually lie further apart.", "In HSE06 the opposed spins add to -0.90, with up to -0.79 on one atom. If that is a further unpaired electron, and not just polarisation, one determinant isn't a pure spin state, and these couplings lack the projection on to one, which can change them by a third or more.", "The quadrupole coupling of Al may be somewhat too small, through its PAW file."], "structure_in_HSE06": {"in_words": "One Zn lies on a 4-fold site of Al, with 4 N at 1.98 to 2.04 Å. A 4-fold site of Al is empty, 3.08 Å from the Zn.", "atoms_as_element_x_y_z_spin": ["Zn 0.79 -0.46 1.24 -0.01", "N -0.88 0.51 0.84 -0.79", "N 2.43 0.53 0.63 0.00", "N 0.76 -2.37 0.63 0.00", "N 0.76 -0.44 3.28 -0.05", "N -2.56 -0.56 -1.90 0.85", "N -0.79 2.50 -1.90 0.85", "N 1.00 -0.58 -1.91 0.86"]}, "spin_on_all_atoms_by_element": {"HSE06": {"Al": 0.02, "N": 1.99, "Zn": -0.01}, "DD-PBE0": {"Al": 0.02, "N": 1.99, "Zn": -0.01}, "r²SCAN": {"Al": 0.01, "N": 2.01, "Zn": -0.02}, "PBEsol": {"Al": 0.04, "N": 1.98, "Zn": -0.03}, "PBEsol on the mesh": {"Al": 0.05, "N": 1.98, "Zn": -0.03}}, "isotopes": {"⁶⁷Zn": {"I": "5/2", "γ/2π_MHz/T": 2.669, "Q_barn": 0.122, "natural_abundance_percent": 4.1, "tests_on_radicals": {"with s-like spin": {"all_electron_a_in_HSE06_MHz": 577, "VASP's_error_percent": {"HSE06": -2, "r²SCAN": -1, "PBEsol": 0}}, "VASP's_error_in_b_in_HSE06_percent": 3}}, "¹⁴N": {"I": "1", "γ/2π_MHz/T": 3.078, "Q_barn": 0.02044, "natural_abundance_percent": 99.632, "tests_on_radicals": {"with s-like spin": {"all_electron_a_in_HSE06_MHz": 127, "VASP's_error_percent": {"HSE06": 2, "r²SCAN": 13, "PBEsol": 5}}, "with pure p spin": {"all_electron_a_in_HSE06_MHz": 26.2, "VASP's_error_percent": {"HSE06": 6, "r²SCAN": 67, "PBEsol": 22}}, "VASP's_error_in_b_in_HSE06_percent": 3}}, "²⁷Al": {"I": "5/2", "γ/2π_MHz/T": 11.103, "Q_barn": 0.1466, "natural_abundance_percent": 100.0, "tests_on_radicals": {"with s-like spin": {"all_electron_a_in_HSE06_MHz": 640, "VASP's_error_percent": {"HSE06": -1, "r²SCAN": -5, "PBEsol": 0}}, "with pure p spin": {"all_electron_a_in_HSE06_MHz": -118, "VASP's_error_percent": {"HSE06": 4, "r²SCAN": 11, "PBEsol": -4}}, "VASP's_error_in_b_in_HSE06_percent": 0}}}, "about_the_shells": "No symmetry was imposed on the runs. The approximate point group has those of the crystal's operations that keep the nearby atoms within 0.07 Å (0.2 Å in a flexible network, if its bonds match), and the main spins and their couplings within 15%, in HSE06 or on a mesh if one was run. Spins and tensors are averaged over it, since the supercell and its k-point often have less symmetry than the defect. Where they split like nuclei by more than that, the group found is too low. A shell is the nuclei of one element that lie about as far from the defect's middle and whose principal values match within about 5% of the largest, by symmetry or by chance. Its values are their mean, and its place, neighbours and axis are those of one of them. Only the defect's own atoms, those with the most spin and the most strongly coupled are given, and none that lies nearly as close to the defect's image in the next cell. The values are for one frozen structure, whose spin can be gathered on fewer atoms than ESR finds. A real centre that hops or tunnels between like distortions shows their average, and one on another of the host's sites may differ.", "approximate_point_group": "Cs", "shells": [{"nucleus": "⁶⁷Zn", "count": 1, "role": "the defect's own", "place_Å": "0.79 -0.46 1.24", "from_the_nearest_atom_with_the_most_spin_Å": 3.16, "neighbours": "4 N at 1.98 to 2.04 Å", "spin_on_each_atom": {"HSE06": -0.01, "DD-PBE0": -0.011, "r²SCAN": -0.017, "PBEsol": -0.027, "PBEsol on the mesh": -0.027}, "spin_in_its_sphere_in_HSE06": {"s": 0.005, "p": 0.005, "d": -0.021}, "isotropic_a_MHz": {"HSE06": 10.2, "DD-PBE0": 10.1, "r²SCAN": 11.2, "PBEsol": 6.96, "PBEsol on the mesh": 7.14}, "axial_b_MHz": {"HSE06": 1.09, "DD-PBE0": 1.12, "r²SCAN": 1.51, "PBEsol": 1.83, "PBEsol on the mesh": 1.76}, "principal_values_in_HSE06_MHz": [12.3, 9.45, 8.67], "axis_of_b_in_HSE06": "0.50 0.87 0.00", "quadrupole_coupling_eQVzz/h_MHz": {"HSE06": 9.53, "DD-PBE0": 9.63, "r²SCAN": 11.4, "PBEsol": 16.4, "PBEsol on the mesh": 16.2}, "η_in_HSE06": 0.28}, {"nucleus": "¹⁴N", "count": 1, "role": "the one with the most spin in HSE06", "place_Å": "1.00 -0.58 -1.91", "neighbours": "3 Al at 1.89 Å", "spin_on_each_atom": {"HSE06": 0.86, "DD-PBE0": 0.858, "r²SCAN": 0.837, "PBEsol": 0.745, "PBEsol on the mesh": 0.754}, "spin_in_its_sphere_in_HSE06": {"s": 0.02, "p": 0.528}, "isotropic_a_MHz": {"HSE06": 13.1, "DD-PBE0": 12.8, "r²SCAN": 24.9, "PBEsol": 10.1, "PBEsol on the mesh": 10.3}, "core's_part_of_a_in_HSE06_MHz": -18.9, "axial_b_MHz": {"HSE06": 19.0, "DD-PBE0": 19.0, "r²SCAN": 18.8, "PBEsol": 16.4, "PBEsol on the mesh": 16.6}, "principal_values_in_HSE06_MHz": [51.1, -6.02, -5.8], "axis_of_b_in_HSE06": "0.82 -0.47 -0.34", "quadrupole_coupling_eQVzz/h_MHz": {"HSE06": 5.78, "DD-PBE0": 5.78, "r²SCAN": 5.63, "PBEsol": 4.89, "PBEsol on the mesh": 5.01}, "η_in_HSE06": 0.0}, {"nucleus": "¹⁴N", "count": 2, "place_Å": "-2.56 -0.56 -1.90", "from_the_nearest_atom_with_the_most_spin_Å": 3.55, "neighbours": "3 Al at 1.88 to 1.90 Å", "spin_on_each_atom": {"HSE06": 0.848, "DD-PBE0": 0.846, "r²SCAN": 0.818, "PBEsol": 0.694, "PBEsol on the mesh": 0.704}, "spin_in_its_sphere_in_HSE06": {"s": 0.02, "p": 0.522}, "isotropic_a_MHz": {"HSE06": 12.9, "DD-PBE0": 12.6, "r²SCAN": 24.4, "PBEsol": 9.6, "PBEsol on the mesh": 9.74}, "core's_part_of_a_in_HSE06_MHz": -18.7, "axial_b_MHz": {"HSE06": 18.9, "DD-PBE0": 18.8, "r²SCAN": 18.5, "PBEsol": 15.4, "PBEsol on the mesh": 15.6}, "principal_values_in_HSE06_MHz": [50.6, -6.05, -5.82], "axis_of_b_in_HSE06": "0.82 0.47 0.33", "quadrupole_coupling_eQVzz/h_MHz": {"HSE06": 5.81, "DD-PBE0": 5.81, "r²SCAN": 5.64, "PBEsol": 4.78, "PBEsol on the mesh": 4.85}, "η_in_HSE06": 0.03}, {"nucleus": "¹⁴N", "count": 1, "place_Å": "-0.88 0.51 0.84", "from_the_nearest_atom_with_the_most_spin_Å": 3.51, "neighbours": "2 Al at 1.85 Å and 1 Zn at 1.98 Å", "spin_on_each_atom": {"HSE06": -0.787, "DD-PBE0": -0.783, "r²SCAN": -0.727, "PBEsol": -0.471, "PBEsol on the mesh": -0.485}, "spin_in_its_sphere_in_HSE06": {"s": -0.017, "p": -0.485}, "isotropic_a_MHz": {"HSE06": -10.5, "DD-PBE0": -10.2, "r²SCAN": -20.5, "PBEsol": -4.42, "PBEsol on the mesh": -4.59}, "core's_part_of_a_in_HSE06_MHz": 17.4, "axial_b_MHz": {"HSE06": -17.6, "DD-PBE0": -17.6, "r²SCAN": -16.7, "PBEsol": -11.1, "PBEsol on the mesh": -11.3}, "principal_values_in_HSE06_MHz": [-45.8, 7.3, 6.99], "axis_of_b_in_HSE06": "0.08 -0.04 1.00", "quadrupole_coupling_eQVzz/h_MHz": {"HSE06": 6.11, "DD-PBE0": 6.11, "r²SCAN": 6.03, "PBEsol": 5.87, "PBEsol on the mesh": 5.84}, "η_in_HSE06": 0.04}, {"nucleus": "²⁷Al", "count": 2, "place_Å": "-0.80 2.31 1.26", "from_the_nearest_atom_with_the_most_spin_Å": 4.66, "neighbours": "4 N at 1.85 to 1.90 Å", "spin_on_each_atom": {"HSE06": -0.004, "DD-PBE0": -0.004, "r²SCAN": -0.001, "PBEsol": -0.003, "PBEsol on the mesh": -0.003}, "spin_in_its_sphere_in_HSE06": {"s": 0.003, "p": 0.005, "d": -0.005}, "isotropic_a_MHz": {"HSE06": 14.6, "DD-PBE0": 14.5, "r²SCAN": 14.6, "PBEsol": 8.98, "PBEsol on the mesh": 9.32}, "axial_b_MHz": {"HSE06": -0.76, "DD-PBE0": -0.76, "r²SCAN": -0.55, "PBEsol": -0.34, "PBEsol on the mesh": -0.38}, "principal_values_in_HSE06_MHz": [16.0, 14.8, 13.1], "quadrupole_coupling_eQVzz/h_MHz": {"HSE06": 3.07, "DD-PBE0": 3.08, "r²SCAN": 3.13, "PBEsol": 3.47, "PBEsol on the mesh": 3.42}, "η_in_HSE06": 0.87}, {"nucleus": "²⁷Al", "count": 2, "place_Å": "-2.40 3.18 -1.21", "from_the_nearest_atom_with_the_most_spin_Å": 5.11, "neighbours": "4 N at 1.87 to 1.88 Å", "spin_on_each_atom": {"HSE06": 0.001, "DD-PBE0": 0.001, "r²SCAN": -0.001, "PBEsol": 0.002, "PBEsol on the mesh": 0.002}, "spin_in_its_sphere_in_HSE06": {"s": -0.003, "p": -0.005, "d": 0.005}, "isotropic_a_MHz": {"HSE06": -14.6, "DD-PBE0": -14.5, "r²SCAN": -15.0, "PBEsol": -12.2, "PBEsol on the mesh": -11.5}, "axial_b_MHz": {"HSE06": 0.67, "DD-PBE0": 0.67, "r²SCAN": 0.53, "PBEsol": 0.53, "PBEsol on the mesh": 0.53}, "principal_values_in_HSE06_MHz": [-15.6, -14.8, -13.2], "axis_of_b_in_HSE06": "0.85 -0.21 -0.49", "quadrupole_coupling_eQVzz/h_MHz": {"HSE06": 3.03, "DD-PBE0": 3.03, "r²SCAN": 2.77, "PBEsol": 2.67, "PBEsol on the mesh": 2.65}, "η_in_HSE06": 0.76}, {"nucleus": "²⁷Al", "count": 2, "place_Å": "0.77 -2.31 -1.21", "from_the_nearest_atom_with_the_most_spin_Å": 1.89, "neighbours": "4 N at 1.84 to 1.89 Å", "spin_on_each_atom": {"HSE06": 0.001, "DD-PBE0": 0.001, "r²SCAN": -0.002, "PBEsol": 0.002, "PBEsol on the mesh": 0.002}, "spin_in_its_sphere_in_HSE06": {"s": -0.003, "p": -0.005, "d": 0.004}, "isotropic_a_MHz": {"HSE06": -14.2, "DD-PBE0": -14.1, "r²SCAN": -14.6, "PBEsol": -12.2, "PBEsol on the mesh": -12.2}, "axial_b_MHz": {"HSE06": 0.62, "DD-PBE0": 0.62, "r²SCAN": 0.49, "PBEsol": 0.53, "PBEsol on the mesh": 0.51}, "principal_values_in_HSE06_MHz": [-15.2, -14.5, -13.0], "axis_of_b_in_HSE06": "0.23 0.84 -0.50", "quadrupole_coupling_eQVzz/h_MHz": {"HSE06": 4.61, "DD-PBE0": 4.61, "r²SCAN": 4.34, "PBEsol": 4.28, "PBEsol on the mesh": 4.28}, "η_in_HSE06": 0.89}, {"nucleus": "²⁷Al", "count": 2, "place_Å": "0.82 3.17 -1.21", "from_the_nearest_atom_with_the_most_spin_Å": 3.82, "neighbours": "4 N at 1.87 to 1.88 Å", "spin_on_each_atom": {"HSE06": 0.001, "DD-PBE0": 0.001, "r²SCAN": -0.001, "PBEsol": 0.002, "PBEsol on the mesh": 0.002}, "spin_in_its_sphere_in_HSE06": {"s": -0.003, "p": -0.005, "d": 0.005}, "isotropic_a_MHz": {"HSE06": -14.1, "DD-PBE0": -14.0, "r²SCAN": -14.5, "PBEsol": -11.5, "PBEsol on the mesh": -11.4}, "axial_b_MHz": {"HSE06": 0.65, "DD-PBE0": 0.66, "r²SCAN": 0.52, "PBEsol": 0.53, "PBEsol on the mesh": 0.54}, "principal_values_in_HSE06_MHz": [-15.2, -14.4, -12.8], "axis_of_b_in_HSE06": "0.85 0.19 0.49", "quadrupole_coupling_eQVzz/h_MHz": {"HSE06": 3.27, "DD-PBE0": 3.27, "r²SCAN": 3.01, "PBEsol": 2.87, "PBEsol on the mesh": 2.86}, "η_in_HSE06": 0.74}], "agreement_between_methods": {"about": "Each is against HSE06. The overlap is 1 − Σ|s − s′|/Σ(|s| + |s′|) over all atoms, and is 1 where their spins are the same. The counts and the mean are over the shells above that have a principal value of 5 MHz or more in HSE06, and the mean is of the changes' sizes, in the principal value whose axis lies nearest to that of HSE06's largest. DD-PBE0 has nearly HSE06's share of exact exchange in this host, so their agreement is little test.", "DD-PBE0": {"overlap_of_the_atoms'_spins": 1.0, "shells_with_the_same_sign_of_a": "8 of 8", "same_strongest_shell": true, "mean_change_in_the_largest_principal_value_percent": 1}, "r²SCAN": {"overlap_of_the_atoms'_spins": 0.97, "shells_with_the_same_sign_of_a": "8 of 8", "same_strongest_shell": true, "mean_change_in_the_largest_principal_value_percent": 10}, "PBEsol": {"overlap_of_the_atoms'_spins": 0.86, "shells_with_the_same_sign_of_a": "8 of 8", "same_strongest_shell": true, "mean_change_in_the_largest_principal_value_percent": 23}}, "host_crystal": {"space_group": "P6_3mc", "primitive_cell_Å": ["3.1071 0.0000 0.0000", "-1.5536 2.6908 0.0000", "0.0000 0.0000 4.9789"], "supercell_matrix": [[-4, 0, 0], [1, -2, 2], [2, 5, 0]], "nearest_image_Å": 12.4}, "run_times": ["a rough start in PBEsol or PBEsol+U, an HSE06 relaxation, and the couplings in HSE06 and then in the three other methods, and in PBEsol on a mesh, in VASP (159 atoms): 4,900 s on 16 vCPUs (AMD EPYC).", "a rough start in PBEsol or PBEsol+U and an HSE06 relaxation of the other state, in VASP (159 atoms): 1,060 s on 16 vCPUs (AMD EPYC)."]}